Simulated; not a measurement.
{"formula": "La6CrO12", "space_group": "R-3", "property": "relaxed structure and formation energy", "method": {"name": "r²SCAN", "program": "dft", "known_error": "On oxides and halides in our tests, it missed measured formation enthalpies by 0.07 eV per atom and volumes by 1% on average. Its competing phases and elements may have used any of our builds. Put on one zero, their energies agreed within 0.13 meV per atom in nine of ten, but about one magnetic run in fifty ended in another state."}, "notes": ["A learned potential took the relaxation's first steps, and DFT finished it. No distortion of lower symmetry was looked for, except any that an order of spins or orbitals brings, so the crystal may be unstable against one.", "The hull is built from a list of measured and predicted phases of these elements, in the same method. Most of those were relaxed by a learned potential and then loosely by DFT, which in a few left the potential's cell as it was.", "In our tests the cohesive energies of 22 transition metals missed by 0.4 eV per atom on average, and a compound carries its elements' errors in proportion.", "A label such as O1 counts that element's sites, in the structure's order.", "Our list of phases has no other structure of this formula, so none was compared.", "The gap in r²SCAN is typically 20 to 30% too narrow, by our tests."], "values": {"formation_energy_eV_per_atom": -3.24, "energy_above_hull_meV_per_atom": 136, "cohesive_energy_eV_per_atom": 6.46, "band_gap_eV": 1.15, "gap_is_direct": true, "least_direct_gap_eV": 1.15, "density_g_per_cm3": 6.02, "volume_Å3_per_atom": 15.64, "magnetic_order": "none", "dimensions_of_bonding": 3, "is_polar": false, "nearest_neighbours_Å": {"Cr–O": 1.87, "La–O": 2.32}, "neighbours": {"La": "7 O at 2.32 to 2.73 Å", "Cr": "6 O at 1.87 Å [CrO₆ octahedron]", "O1": "4 La at 2.32 to 2.43 Å", "O2": "1 Cr at 1.87 Å and 3 La (1 at 2.58, 1 at 2.63 and 1 at 2.73 Å)"}, "shortest_distances_of_other_pairs_Å": {"La–Cr": 3.7, "La–La": 3.71}, "lowest_mixture_of_other_formulas": [{"formula": "La2O3", "space_group": "P-3m1", "share_of_atoms": 0.526, "formation_energy_eV_per_atom": -3.683, "structure_is_from": "the Materials Project"}, {"formula": "La2CrO6", "space_group": "C2/c", "share_of_atoms": 0.474, "formation_energy_eV_per_atom": -3.036, "structure_is_from": "the Materials Project"}], "energy_above_that_mixture_meV_per_atom": 136}, "structure": {"cell": {"a": 10.205, "c": 9.884}, "sites": [["La", "18f", 0.0509, 0.2584, 0.65], ["Cr", "3a", 0, 0, 0], ["O", "18f", 0.0393, 0.2289, 0.4057], ["O", "18f", 0.0405, 0.1695, 0.8962]], "relaxed_in": "r²SCAN", "before_relaxation": {"source": "a guess, made by putting other elements into a known structure and scaling its cell", "space_group": "R-3", "cell": {"a": 10.28, "c": 9.923}, "sites": [["La", "18f", 0.0472, 0.2559, 0.6482], ["Cr", "3a", 0, 0, 0], ["O", "18f", 0.0367, 0.2273, 0.4042], ["O", "18f", 0.0394, 0.1772, 0.893]]}}, "notes_on_the_results": {"notes": ["Through its 7 O, La shares edges with 8 La and 1 Cr, and corners with 2 La and 1 Cr. Through its 6 O, Cr shares edges with 6 La, and corners with 6 La.", "The formation energy is relative to double hcp La, antiferromagnetic bcc Cr and O₂ molecules.", "No moments survive from a start with parallel spins.", "The band gap is direct, at the zone-boundary point k = (0.5, 0.5, 0). Here k is in the reciprocal axes of the conventional cell."]}, "run_times": {"relaxation_and_ground_state": ["The learned potential PET-OMat, first guess at the structure, which DFT may not use (19 atoms): 9 s on 4 vCPUs (Intel Xeon).", "r²SCAN single point (19 atoms, 54 k-points, spin-polarised): 19 s on 4 vCPUs (AMD EPYC).", "r²SCAN single point (19 atoms, 162 k-points): 9 s on 16 vCPUs (AMD EPYC).", "r²SCAN relaxation (19 atoms, 81 k-points, 7 steps): 12 s on 16 vCPUs (AMD EPYC).", "r²SCAN single point with band energies (19 atoms, 54 k-points, bands at 34 k-points): 9 s on 16 vCPUs (AMD EPYC).", "r²SCAN single point with band energies (19 atoms, 54 k-points, bands at 22 k-points): 21 s on 4 vCPUs (AMD EPYC).", "Together these used 11 vCPU-minutes."]}}